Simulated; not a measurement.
{"formula": "Sc3HfNi4", "space_group": "I4/mmm", "property": "optical response and colour of a metal", "method": {"name": "r²SCAN", "program": "dft", "known_error": "In our tests on 21 metals, its reflectance near 633 nm missed the measured one by 4 percentage points in the median, but by 19 to 28 in copper, TiN and AuAl₂, and in an earlier test by 38 in VN."}, "notes": ["The spectrum is that of independent particles, without local fields or spin–orbit coupling. The free electrons' damping isn't calculated, but taken as 0.1 eV. The transitions between bands are smeared by 0.1 eV, and their lifetimes, which would smooth peaks and dips, are left out.", "A reflectance is a flat surface's at normal incidence, and the colour is that of its mirror reflection in daylight. They and ε are means over polarisations. The film is free-standing and has that mean ε, and the sunlight is AM1.5G. The sphere is far smaller than the wavelength, and a value for a range is a mean over photon energy. The dip is the lowest clear local minimum from 390 to 750 nm, and its place is only rough.", "The lowest plasmon is taken as the first energy at which ε₁ rises through zero with an ε₂ under 2, or under 5 if that zero is sharp. The strongest peak of energy loss can lie far higher. Over 8 eV ε₁ often grazes zero, so the plasmon can be many eV wide, and another zero could have counted. Its energy hasn't been tested against measurement."], "structure": {"cell": {"a": 4.456, "c": 12.627}, "sites": [["Sc", "2a", 0, 0, 0], ["Sc", "4e", 0, 0, 0.2491], ["Hf", "2b", 0, 0, 0.5], ["Ni", "8g", 0, 0.5, 0.1204]], "relaxed_in": "r²SCAN", "starting_structure": "a calculated one from the Alexandria database"}, "values": {"unscreened_plasma_energy_of_free_electrons_eV": 5.79, "least_unscreened_plasma_energy_over_polarisations_eV": 5.42, "polarisation_of_plasmon_and_onset": "none, as they are those of the mean ε", "lowest_plasmon_eV": 13.59, "interband_onset_eV": null, "reflectance_percent": {"450 nm": 37, "550 nm": 35, "633 nm": 35, "650 nm": 36}, "permittivity_at_633_nm": {"ε1": 1.1, "ε2": 7.6}, "dip_in_reflectance": {"wavelength_nm": 570, "reflectance_percent": 34}, "interband_ε2": {"0.5 eV": 17, "0.75 eV": 13, "1 eV": 16, "1.25 eV": 9.6, "1.5 eV": 6.8, "2 eV": 7.5, "3 eV": 12, "5 eV": 12}, "colour_CIELAB": {"L*": 66, "a*": -1, "b*": -3, "C*": 3}, "sunlight_absorbed_by_an_opaque_piece_percent": 42, "daylight_through_a_10_nm_film_percent": 44, "width_of_hyperbolic_range_eV": 0.0, "absorption_of_a_small_sphere_in_water_um2_per_um3": {"400 to 700 nm": 18, "700 to 1350 nm": 10}, "mean_interband_ε2_from_800_to_2500_nm": 12}, "ground_state": {"method": "r²SCAN", "program": "dft", "energy_above_hull_meV_per_atom": 19, "magnetic_order": "none"}, "notes_on_the_results": {"notes": ["The free electrons' plasma energy is 5.79 eV (6.0 across c and 5.4 along c). The mean ε₁ first rises through zero at 1.88 eV, but with an ε₂ of 7.2 that is too damped to count as a plasmon. The lowest zero that is sharp, or has little loss, is the plasmon at 13.59 eV.", "Up to 8 eV, the mean ε₂ of the transitions between bands has local peaks of 14 at 3.6 eV and 5.0 at 7.3 eV. It is already over 1 at 0.3 eV, the lowest energy that is looked at, so no onset is given. A clear window, in which it stays under 1 just above the plasmon, is looked for only where the plasmon lies under 5 eV.", "Between 0.5 and 5 eV, a small sphere of it in water absorbs with its most prominent peak at 1.73 eV, where its cross-section for each volume is 28 μm² per μm³ and ε is −3.3 + 6.5i. By 5 eV that cross-section has risen further, to 43. The sphere's plasmon needs ε₁ near −3.5 and a small ε₂."]}, "run_times": {"this_property": ["r²SCAN single point with independent-particle optics (8 atoms, 512 k-points, 147 bands, k·p interpolation between the k-points): 2.0 min on 4 vCPUs (AMD EPYC)."]}}